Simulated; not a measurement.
{"formula": "Co3Sn2S2", "space_group": "R-3m", "property": "sound speeds, the Debye temperature, and rough estimates of the thermal conductivity", "method": {"name": "Christoffel's equation for sound, starting from the crystal as relaxed in rVV10", "program": "VASP 6.6.1", "run_in": "rVV10", "by_quantity": ["Debye temperature, longitudinal speed of sound, transverse speed of sound: rVV10, from the elastic constants"], "in_general": "The elastic constants, from strained cells in the ground state's own method, give the speeds and the Debye temperature. Cahill's model gives the conductivity of a glass, and Slack's formula a rough one for the crystal, with no scattering calculated and the anharmonicity guessed from Poisson's ratio. In our test on 51 measured crystals, with r²SCAN's elastic constants, Slack's was typically off by a factor of 2.6, either way. The ground state's own program gives the stresses. Our own scripts fit the elastic constants to them, and apply the published formulas.", "caveats": ["The ground state's runs didn't search the filling of the open d or f shell, so a state of lower energy, perhaps with a gap, may have been missed."]}, "values": {"longitudinal_sound_speed_of_a_polycrystal_in_km/s": 4.87, "shear_sound_speed_of_a_polycrystal_in_km/s": 2.72, "Debye_mean_of_the_sound_speeds_in_km/s": 3.02, "highest_sound_speed_in_any_direction_in_km/s": 5.16, "lowest_sound_speed_in_any_direction_in_km/s": 2.4, "acoustic_impedance_of_a_polycrystal_in_MRayl": 34.0, "Debye_temperature_from_the_elastic_constants_in_K": 355, "least_lattice_thermal_conductivity_at_300_K_by_Cahill's_model_in_W/(m_K)": 0.82, "lattice_thermal_conductivity_at_300_K_by_Slack's_formula_in_W/(m_K)": null}, "structure": {"cell": {"a": 5.446, "c": 13.272}, "sites": [["Co", "9d", 0.5, 0, 0.5], ["Sn", "3a", 0, 0, 0], ["Sn", "3b", 0, 0, 0.5], ["S", "6c", 0, 0, 0.2804]], "relaxed_in": "rVV10", "starting_structure": "a measured one from the Crystallography Open Database"}, "notes_on_the_results": {"notes": ["Sound, from the elastic constants by VASP's rVV10: in a polycrystal 4.87 km/s lengthwise and 2.72 in shear, from a bulk modulus of 96.7 GPa, a shear modulus of 51.9 GPa and a density of 6.99 g/cm³. Its acoustic impedance is 34.0 MRayl.", "The three waves' speeds in km/s are 4.74, 2.95 and 2.40 along a; 5.16, 2.89 and 2.89 along c. Over all directions they range from 2.40 to 5.16.", "Debye temperature: 355 K, from a mean speed of 3.02 km/s, which is over the single crystal's directions and weights the slowest waves most.", "Cahill's model gives 0.82 W/(m K) at 300 K for the conductivity that its lattice would have as a glass, which is roughly the least that it could have.", "In rVV10 it is a metal, whose electrons carry and scatter heat, so Slack's estimate is left out."]}, "run_times": {"this_calculation": ["The learned potential PET-OMat, finite-difference Hessian to precondition DFT's relaxation, 5 runs (7 atoms): 12 to 14 s each on 4 vCPUs (AMD EPYC), summing to 65 s.", "VASP, rVV10 relaxation in a fixed cell for the elastic constants, 5 runs (7 atoms, 13×13×13 k-mesh, spin-polarised): from 10 min (2 steps) to 86 min (3 steps) on 16 vCPUs, summing to 5.2 h.", "Together these used 83 vCPU-hours."]}}